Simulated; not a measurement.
{"formula": "EuGe2O5", "space_group": "C2/c", "property": "magnetic ground state among collinear orders", "method": {"name": "r²SCAN", "program": "dft", "known_error": "On compounds whose moments are Eu's in our tests, it told rightly whether a magnet has a net moment or is an antiferromagnet in 40 of 65, gave a net moment to 25 of the 51 antiferromagnets, and gave moments to all 6 that have no magnetic order. Its competing phases and elements may have used any of our builds. Put on one zero, their energies agreed within 0.13 meV per atom in nine of ten, but about one magnetic run in fifty ended in another state."}, "notes": ["The moments are spins alone, and a site's is that within a sphere whose radius is about 0.4 of its atom's shortest bond.", "The polarisation is averaged over about 0.1 eV.", "Eu's filled 4f levels lie too high, and can add states of one spin at the Fermi level, so the polarisation may be far too large.", "r²SCAN puts Eu's filled 4f levels too high, which narrows the gap of a compound of divalent Eu or closes it, and its volume can be 5% too small.", "Without a U, r²SCAN can turn an insulating oxide or halide with moments into a metal.", "r²SCAN can choose the wrong magnetic order in a metal."], "caution": "Some of these results are doubtful; see the notes after them.", "values": {"magnetic_order": "ferromagnetic", "kind_of_order_is_decided_in_this_method": false, "net_moment_μB_per_formula_unit": 6.86, "magnetisation_T": 0.83, "site_moments_μB": {"Eu": 6.62}, "spin_polarisation_at_fermi_level_percent": 91, "list_of_orders": [{"order": "parallel spins", "energy_meV_per_magnetic_atom": 0}, {"order": "spins opposed in none of the Eu–Eu pairs at 4.08 Å and half at 4.59 Å", "energy_meV_per_magnetic_atom": 0.1}, {"order": "spins opposed in none of the Eu–Eu pairs at 4.08 Å and all at 4.59 Å", "energy_meV_per_magnetic_atom": 0.5}, {"order": "spins opposed in half of the Eu–Eu pairs at 4.08 Å and half at 4.59 Å", "energy_meV_per_magnetic_atom": 0.6}, {"order": "spins opposed in all of the Eu–Eu pairs at 4.08 Å and half at 4.59 Å", "energy_meV_per_magnetic_atom": 0.9}]}, "structure": {"cell": {"a": 6.699, "b": 9.022, "c": 6.939, "beta": 112.45}, "sites": [["Eu", "4e", 0, 0.3336, 0.25], ["Ge", "4a", 0, 0, 0], ["Ge", "4e", 0, 0.6881, 0.25], ["O", "4e", 0, 0.0646, 0.25], ["O", "8f", 0.1009, 0.1988, 0.6001], ["O", "8f", 0.1946, 0.4317, 0.926]], "relaxed_in": "r²SCAN", "starting_structure": "a guess, made by putting other elements into another crystal's structure, and relaxing or resizing it with learned potentials"}, "ground_state": {"method": "r²SCAN", "program": "dft", "energy_above_hull_meV_per_atom": 20}, "notes_on_the_results": {"notes": ["By their coarse meshes of k-points, the list's energies can be several meV off.", "Going by its formulas, the lowest mixture of competing phases holds more trivalent Eu than the crystal does. r²SCAN binds that ion too weakly, and so puts the crystal too low against that mixture.", "The magnetic order is undecided, since the lowest states are too close to rank with confidence. One of them has opposed spins and no net moment, and the values are for another.", "This is the lowest state found from ten collinear starts. The list's distances and energies, per Eu, are from rougher runs with fewer k-points, on the structure relaxed from parallel spins. With the full k-points, and relaxed only where that promised a gain, the best other state lies within 0.1 meV per Eu of it. The list leaves out further states, from +0.8 up."]}}